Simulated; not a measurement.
{"formula": "RuGa", "space_group": "Pm-3m", "property": "relaxed structure and ground state", "method": {"name": "r²SCAN+D3", "program": "dft", "in_general": "The crystal is relaxed with density functional theory in a plane-wave PAW code, using r²SCAN+D3, with spin. That is r²SCAN, a meta-GGA functional, with the D3(BJ) correction for dispersion forces. DFT starts from a learned potential's guess (PET-MAD or PET-OMat) where that lies near the starting structure, and from the starting structure too where the guess goes far. A few collinear magnetic orders are tried wherever a moment survives, and the relaxation keeps the starting symmetry unless such an order lowers it. All this is at 0 K, for perfectly ordered crystals, without zero-point energy, spin–orbit coupling or a Hubbard U. D3 adds an attraction between pairs of atoms, whose strength goes by their elements and their numbers of neighbours. It is used with Becke–Johnson damping and without its three-body term. D4 has one, but its pair terms differ too, since they depend on charges and have other fitted numbers. In the binding between layers, chains or molecules, that difference outweighed the triples in about half of 38 crystals that we compared. For some elements the pairs' strength can change abruptly with the number of neighbours, which put steps of up to 75 meV per atom in the energies of their measured crystals as we scaled the cells. Such steps turned up with Cr, Mn, Fe, Co, Ni, Ge, Mo, Tc, Ru, Pd, In, Sn, W, Re, Tl and Pb, though seldom with some of them."}, "notes": ["The dispersion term of r²SCAN+D3 can change abruptly with an atom's number of neighbours. As we scaled measured crystals' cells, this put steps of up to 7 meV per atom in the energies of some with Ru. We didn't check this crystal or its elements' references for such a step. One could make its cell and energy wrong."], "structure": {"cell": {"a": 2.985}, "sites": [["Ru", "1a", 0, 0, 0], ["Ga", "1b", 0.5, 0.5, 0.5]], "relaxed_in": "r²SCAN+D3", "starting_structure": "a measured one from the Crystallography Open Database", "before_relaxation": {"space_group": "Pm-3m", "cell": {"a": 3.01}, "sites": [["Ru", "1a", 0, 0, 0], ["Ga", "1b", 0.5, 0.5, 0.5]]}}, "values": {"volume_Å3_per_atom": 13.31, "density_g_per_cm3": 10.66, "formation_energy_eV_per_atom": -0.352, "band_gap_eV": 0.0, "magnetic_order": "none"}, "measured": ["Measured at an unlisted temperature: a = 3.010 Å (Monatshefte für Chemie 94, 838, 1963; COD 1523920). The relaxed volume is 2.5% smaller."], "notes_on_the_results": {"notes": ["Relaxed RuGa: space group Pm-3m, 2 atoms in the primitive cell, 13.31 Å³ per atom, 10.66 g/cm³", "Neighbours: Ru has 8 Ga at 2.59 Å and 6 Ru at 2.99 Å. Ga has 8 Ru at 2.59 Å and 6 Ga at 2.99 Å.", "Formation energy: −0.352 eV per atom, from hcp Ru (space group P6_3/mmc) and α-Ga (space group Cmce).", "Magnetism: no moments.", "This is the lowest state found from five collinear starts. On the structure relaxed from parallel spins, rougher runs with fewer k-points give the states these energies in meV per Ru: parallel, −0.6; no moments, 0. With each relaxed and with the full k-points, none of them keeps its moments.", "Band gap (r²SCAN+D3): none, so it is a metal. The density of states at the Fermi level, averaged over about 0.1 eV, is 0.86 per eV per atom."]}, "run_times": {"this_calculation": ["r²SCAN+D3 single point, 8 runs: from 2 s (2 atoms, 2,048 k-points, light settings) to 19 s (4 atoms, 1,024 k-points, spin-polarised, light settings) on 4 vCPUs (Intel Xeon), summing to 68 s.", "r²SCAN+D3 relaxation, 5 runs (2 atoms): from 16 s (3,456 k-points, 6 steps) to 57 s (8,788 k-points, spin-polarised, 4 steps) on 4 vCPUs (Intel Xeon), summing to 3.2 min.", "r²SCAN+D3 single point with band energies (2 atoms, 13×13×13 k-mesh, bands at 288 k-points): 3 s on 4 vCPUs (Intel Xeon).", "s-dftd3, D3 dispersion energies at several volumes (2 atoms): 2 s on 4 vCPUs (AMD EPYC).", "Together these used 18 vCPU-minutes."]}}